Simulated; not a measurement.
{"formula": "Tl3La3NpS8", "space_group": "R-3m", "property": "orbital make-up of the electronic states", "method": {"name": "r²SCAN+rVV10, with Löwdin's projections of the states", "program": "our DFT code", "known_error": "In our tests on 61 crystals, our DFT code and VASP agreed within 0.05 eV on a centre and 1 point on a share nine times in ten, but another choice of orbitals often changes a share by 10 to 60% of itself, and typically moves a centre by 0.1 eV, or by 0.3 for an early metal's d and 0.7 for a metal's p."}, "notes": ["Our DFT code projects the states on free atoms' orbitals, made orthogonal by Löwdin's method, and our own script averages over energy, so counts and shares are approximate.", "A shell's centre is the mean energy of the middle 80% of its filled states, over all its element's atoms, and its marks are the means around their 10% and 90% points. Its count includes its share of the bonds, so a formally empty shell has one too.", "Energies are from the valence-band top, and states are counted down to −12 eV, or −17 for Tl 6s, Tl 6p, La 5d, Np 6d and S 3p. A shell may have gaps between its marks, so its centre is a mean and needn't be a level. Weight in a distant band can pull a mark far out, and the centre too.", "In reality the 5f states of Np are much changed by spin–orbit coupling and by correlation, which are left out, so their figures are only a rough guide.", "The shares of the highest filled and the lowest empty state are means over any states that are degenerate with them. Those within 0.3 eV can differ, since a flatter band nearby can outweigh that state.", "The rest of the states lies in shells that aren't named, such as most elements' outer s, or in no orbital, as between the atoms. Most metals' empty p shells aren't projected on, so their neighbours' counts and shares take in part of that weight.", "The d shells of La and Np are wide enough to take in part of the neighbours' states, so their weight in the filled states can be too high.", "The f shell of La is empty in the free atom, so its count is mixed in from other states, and its weight in the filled states depends much on the projection.", "These states are calculated without spin–orbit coupling, which would split Tl 6p.", "The remaining notes are on the crystal's structure and ground state.", "A partly filled 5f shell has several states in r²SCAN, and a calculation can end in one that is up to 0.1 eV per atom above the lowest, with another gap and another ranking of the magnetic orders.", "The ground state's moments on neptunium are the spins alone, without the orbital moments that spin–orbit coupling brings. The real moments on neptunium, and their order, may be quite different, or they may vanish.", "r²SCAN puts the filled 5f levels of neptunium too high and the empty ones too low, so the real gap may be much wider than r²SCAN's.", "With spin–orbit coupling a gap in r²SCAN+rVV10 is usually too narrow, so it needn't be nearer the real one than the gap without.", "r²SCAN+rVV10 can choose the wrong magnetic order, or give one to a crystal that really has none."], "caution": "The crystal's structure or ground state is in some doubt; see the notes after the results.", "values": {"filled_shells": {"Tl 6s": {"electrons_per_atom": 1.9, "centre_eV": -3.95, "lower_mark_eV": -5.2, "upper_mark_eV": -0.8}, "Tl 6p": {"electrons_per_atom": 0.9, "centre_eV": null, "lower_mark_eV": null, "upper_mark_eV": -1.5}, "La 5d": {"electrons_per_atom": 1.7, "centre_eV": null, "lower_mark_eV": null, "upper_mark_eV": -1.2}, "La 4f": {"electrons_per_atom": 0.2, "centre_eV": -1.45, "lower_mark_eV": -4.8, "upper_mark_eV": -0.5}, "Np 6d": {"electrons_per_atom": 2.3, "centre_eV": null, "lower_mark_eV": null, "upper_mark_eV": -1.5}, "Np 5f": {"electrons_per_atom": 3.9, "centre_eV": -0.68, "lower_mark_eV": -1.8, "upper_mark_eV": -0.2}, "S 3p": {"electrons_per_atom": 4.6, "centre_eV": -1.93, "lower_mark_eV": -3.4, "upper_mark_eV": -0.9}}, "shares_within_0.3_eV_of_the_valence_band_top_percent": {"Np 5f": 61, "S 3p": 28, "Tl 6s": 4, "La 5d": 2, "La 4f": 1, "Tl 6p": 1, "the rest": 1}, "shares_within_0.3_eV_of_the_conduction_band_bottom_percent": {"Np 5f": 77, "S 3p": 9, "La 5d": 8, "La 4f": 2, "Tl 6p": 1, "the rest": 2}, "shares_of_the_highest_filled_state_percent": {"S 3p": 57, "Np 5f": 19, "Tl 6s": 17, "La 4f": 5, "the rest": 2}, "shares_of_the_lowest_empty_state_percent": {"Np 5f": 78, "La 5d": 11, "S 3p": 6, "Tl 6p": 1, "La 4f": 1, "the rest": 2}}, "structure": {"cell": {"a": 8.42, "c": 22.11}, "sites": [["Tl", "9d", 0.5, 0, 0.5], ["La", "9e", 0.5, 0, 0], ["Np", "3a", 0, 0, 0], ["S", "6c", 0, 0, 0.2641], ["S", "18h", 0.1568, 0.8432, 0.0662]], "relaxed_in": "r²SCAN+rVV10", "starting_structure": "a calculated one from the Alexandria database"}, "ground_state": {"method": "r²SCAN+rVV10", "program": "our DFT code", "energy_above_hull_meV_per_atom": 64, "magnetic_order": "antiferromagnetic", "kind_of_order_is_decided_in_this_method": false}, "notes_on_the_results": {"notes": ["Part of Tl 6p lies far down, among the s bands, which pull its lower mark down to −11.7 eV, and can pull its centre too, which comes out at −3.88 eV, so neither is given as a value.", "Part of La 5d lies far down, among the s bands, which pull its lower mark down to −11.6 eV, and can pull its centre too, which comes out at −3.29 eV, so neither is given as a value.", "Part of Np 6d lies far down, among the s bands, which pull its lower mark down to −11.8 eV, and can pull its centre too, which comes out at −4.11 eV, so neither is given as a value.", "The remaining notes are on the crystal's structure and ground state.", "The magnetic order is undecided, since the lowest states are too close to rank with confidence.", "The ground state's band edges weren't searched for again with spin–orbit coupling, so its gap with that may be too wide."]}, "run_times": {"this_property": ["Our DFT code, r²SCAN+rVV10 single point with density of states (30 atoms, 48 k-points, 256-point k-mesh for the density of states, spin-polarised): 6.1 min on 16 vCPUs (Intel Xeon)."]}}